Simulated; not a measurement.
{"formula": "ScCrI6", "space_group": "P-31m", "property": "magnetic ground state among collinear orders", "method": {"name": "r²SCAN+U+rVV10 (U = 1 eV on Cr)", "program": "dft", "known_error": "On oxides and halides with a U in our tests, it told rightly whether a magnet has a net moment or is an antiferromagnet in 158 of 184, missed measured ordered moments by 0.3 μB on average, and gave an order to 10 of 11 that really have none. Its competing phases and elements may have used any of our builds. Put on one zero, their energies agreed within 0.13 meV per atom in nine of ten, but about one magnetic run in fifty ended in another state."}, "notes": ["The moments are spins alone, and a site's is that within a sphere whose radius is about 0.4 of its atom's shortest bond.", "The values with spin–orbit coupling rest on a further run, with no atom moved and the spins started along c. All the others leave it out.", "In our tests on five chlorides and bromides, the gap in r²SCAN with a U was up to 1.5 eV too narrow.", "With spin–orbit coupling a gap in r²SCAN+U+rVV10 is usually too narrow, so it needn't be nearer the real one than the gap without."], "caution": "Some of these results are doubtful; see the notes after them.", "values": {"magnetic_order": "antiferromagnetic", "kind_of_order_is_decided_in_this_method": true, "net_moment_μB_per_formula_unit": 0.0, "site_moments_μB": {"Cr": [3.18, -3.18], "I": [0.05, -0.05]}, "with_spin_orbit": {"sizes_of_spin_moments_μB": {"Cr": 3.2}}, "without_it_on_the_same_k_points": {"sizes_of_spin_moments_μB": {"Cr": 3.18}}, "list_of_orders": [{"order": "the ground state's order (spins opposed in all of the Cr–Cr pairs at 6.80 Å and none at 7.12 Å)", "energy_meV_per_magnetic_atom": -0.7}, {"order": "parallel spins", "energy_meV_per_magnetic_atom": 0}, {"order": "spins opposed in half of the Cr–Cr pairs at 6.80 Å and 2/3 at 7.12 Å", "energy_meV_per_magnetic_atom": 1.4}, {"order": "spins opposed in none of the Cr–Cr pairs at 6.80 Å and 2/3 at 7.12 Å", "energy_meV_per_magnetic_atom": 1.4}]}, "structure": {"cell": {"a": 7.124, "c": 6.798}, "sites": [["Sc", "1a", 0, 0, 0], ["Cr", "1b", 0, 0, 0.5], ["I", "6k", 0.3145, 0, 0.2625]], "relaxed_in": "r²SCAN+U+rVV10 (U = 1 eV on Cr)", "starting_structure": "a calculated one from the Alexandria database"}, "ground_state": {"method": "r²SCAN+U+rVV10", "program": "dft", "energy_above_hull_meV_per_atom": 40}, "notes_on_the_results": {"notes": ["By their coarse meshes of k-points, the list's energies can be several meV off.", "The crystal's relaxation began in space group C2/m with 8 atoms in the primitive cell, and ended within 0.03 Å of the higher symmetry of space group P-31m.", "Spins are opposed in all of the Cr–Cr pairs at 6.80 Å and in none at 7.12 Å. The spins form alternating (001) layers, 6.8 Å apart. With its spins parallel, the net moment is 3.00 μB per formula unit, which counts the spin outside the spheres too.", "This is the lowest state found from nine collinear starts. The list's distances and energies, per Cr, are from rougher runs with fewer k-points, on the structure relaxed from parallel spins. With the two compared states relaxed and with the full k-points, this state lies 0.7 meV per Cr below parallel spins. The list leaves out further states, from +1.8 up."]}}